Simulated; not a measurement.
{"material": "CrSi on AlN(10-10)", "family": "contacts to nitride semiconductors", "design": {"semiconductor": "AlN", "face": "(10-10)", "contact": "CrSi"}, "method": "Our DFT code. The contact is strained by up to 7% to fit the semiconductor's face, in up to eight orientations. For each, the learned potential PET-MAD searches where the two crystals end and how their outer atoms lie. Cells are ranked by its interface energy plus its energy for straining 1 nm of the contact. The lowest four, of those within 0.4 J/m² of the lowest, are relaxed in r²SCAN with PAW at 480 eV. Each alternates semiconductor and contact, with no vacuum and two interfaces, which are searched separately. Unless the face is polar, its barrier is the mean of the two. The electrostatic potential in the semiconductor's middle places the bulk's HSE06 band edges against r²SCAN's Fermi level, and the result is the mean over the cells. A cell's k-mesh is shifted to leave out the zone's centre and its other high-symmetry points, so that r²SCAN's narrow gap holds the Fermi level back less. VASP supplied the edges' small steps from the k-mesh to the true extrema, and the valence edge's rise by spin–orbit coupling.", "check_against_measurements": {"summary": "This method failed its comparison with measurements on such contacts. Against published electron barriers of 13 contacts on GaN and AlN, it was 1.16 eV off (root mean square), though studies of n-type and p-type layers differ by more than that among themselves. Within one study, the difference between two contacts was 1.00 eV off, which is worse than the 0.42 eV of predicting none. AlGaN₂, BN, most compounds and interface energies are unchecked. That comparison came before the search was made to favour stoichiometric faces, and a rerun of most of its cases was still worse than predicting none. The calculated gaps of GaN and AlN are 3.15 and 5.61 eV, against a measured 3.43 (Liu et al., MRS Proceedings) and 6.02 (Physical Review B 82, 075208, 2010). So these values are this method's, and aren't known to be a real contact's.", "properties": {}}, "no_result": "1 of its 1 cells gave no result, as their electrons didn't reach self-consistency, their distances or energies were impossible, or their runs were lost.", "run_times": ["structure search with the learned potential PET-MAD (227 atoms): 1,299 s on 16 vCPUs (AMD EPYC)."]}